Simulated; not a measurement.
{"material": "amorphous Be₀.₇Zr₀.₃O₁.₃ on GaN", "family": "amorphous insulators on GaN and silicon carbide", "design": {"channel": "GaN", "host": "Be", "guest": "Zr", "share": 0.3, "nitrogen": 0}, "what": "one cell of amorphous Be₀.₇Zr₀.₃O₁.₃", "formula": "Be38Zr16O70", "method": "Quenched from the melt with the learned potential PET-MAD, which also gave the vibrations, and relaxed with its cell in r²SCAN (our DFT code). The gap with vibrations is from one snapshot, so its difference from the gap at rest is noisy. A gap is at Γ. It passes over one filled level for every 20 anions, and up to as many empty ones that are spread over fewer than ten atoms. The optical permittivity is from r²SCAN in VASP.", "check_against_measurements": {"summary": "Barriers for holes were compared with 18 photoemission values from three groups, mostly of simple oxides on GaN. A change of insulator within one group's values was 0.63 eV off, against 1.03 eV for predicting no change, but among the metal oxides alone it was hardly better than predicting no change. Barriers for electrons failed the same check (1.6 eV off, no better than no change), and oxynitrides, the interface's own dipole and the other properties are unchecked.", "properties": {"barrier for holes": {"bar": "missed, with an error in a change of 0.63 eV, where 0.5 was allowed and predicting no change gives 1.03", "least_change_taken_as_resolved": "0.65 eV"}}, "failed": {"barrier for electrons": "an error in a change of 1.63 eV, against a bar of 0.50 and 1.60 for predicting no change"}}, "known_limit": "Against 12 measured cases on GaN and SiC, ten of this method's conduction edges were within about 0.8 eV, as often high as low. MgO's was about 3 eV too low, and that of an oxide of Al and Ti 1.5 eV too high. So a change in the barrier for electrons between insulators was no better than predicting none.", "caveats": ["By our own rule, a cell is partly crystallised if its cations' strongest Bragg peak is over half a perfect crystal's. Glassy ones have 0.15 to 0.4 of it, and some lie between.", "The hybrid's gaps of these glasses can miss those of real films by about 2 eV either way. Silica's is 9.9 eV against a measured 8.9 (Afanas'ev and Stesmans, 2000), and MgO's barriers on GaN are 2.3 eV for holes and 0.1 for electrons, against a measured 1.2 and 2.8 (Supardan and colleagues, 2019)."], "quench_ps": 14.7, "partly_crystallised": false, "density_g_cm3": 3.819, "optical_permittivity_zz": 3.505, "gap_ev": {"r2scan": 4.28, "hse06": 5.38, "dielectric_dependent_pbe0": 6.494, "dielectric_dependent_pbe0_with_vibrations": 6.199}, "cations": {"Be": {"anions_around": 3.711, "median_bond_angstrom": 1.607}, "Zr": {"anions_around": 6.625, "median_bond_angstrom": 2.148}}, "largest_force_left_ev_angstrom": 0.023, "structure_from_learned_potential": {"lattice_angstrom": [[10.827, 0.0, 0.0], [0.0, 10.827, 0.0], [0.0, 0.0, 10.827]], "sites_fractional": [["Zr", 0.8795, 0.5944, 0.189], ["O", 0.0507, 0.2732, 0.868], ["O", 0.3173, 0.1555, 0.2031], ["O", 0.1716, 0.5007, 0.4385], ["O", 0.535, 0.5688, 0.6317], ["O", 0.5368, 0.2537, 0.1822], ["O", 0.6139, 0.8047, 0.5945], ["Be", 0.6674, 0.4912, 0.6146], ["O", 0.0232, 0.5783, 0.0805], ["Zr", 0.9984, 0.8878, 0.5864], ["O", 0.6884, 0.3565, 0.9723], ["O", 0.7597, 0.6388, 0.0505], ["O", 0.1241, 0.2766, 0.2889], ["O", 0.36, 0.6974, 0.9679], ["Be", 0.6274, 0.9587, 0.2157], ["O", 0.8399, 0.0056, 0.594], ["Be", 0.8832, 0.9345, 0.8539], ["Be", 0.2181, 0.7445, 0.9378], ["Zr", 0.075, 0.133, 0.1791], ["Zr", 0.3698, 0.5287, 0.0797], ["O", 0.2299, 0.598, 0.2], ["Be", 0.2241, 0.5316, 0.8155], ["Zr", 0.7288, 0.7622, 0.4293], ["Be", 0.3965, 0.8425, 0.972], ["Be", 0.6415, 0.6967, 0.1345], ["Zr", 0.4999, 0.667, 0.8158], ["Be", 0.8731, 0.6139, 0.5457], ["Zr", 0.7578, 0.5232, 0.8995], ["O", 0.9297, 0.0771, 0.8319], ["Be", 0.095, 0.5927, 0.657], ["Be", 0.6821, 0.3041, 0.7145], ["Be", 0.8474, 0.0354, 0.0937], ["Zr", 0.6514, 0.9457, 0.965], ["O", 0.1977, 0.4668, 0.9448], ["Zr", 0.9795, 0.3791, 0.7165], ["Zr", 0.7545, 0.3904, 0.3938], ["Be", 0.2496, 0.2897, 0.2138], ["O", 0.5013, 0.0156, 0.2467], ["O", 0.4845, 0.098, 0.6828], ["O", 0.5414, 0.1057, 0.9355], ["Be", 0.4129, 0.7664, 0.3958], ["O", 0.5066, 0.8498, 0.8768], ["Be", 0.0124, 0.7476, 0.3718], ["O", 0.0055, 0.7543, 0.2276], ["Zr", 0.8187, 0.0613, 0.4024], ["O", 0.9402, 0.6262, 0.4009], ["Be", 0.2101, 0.4022, 0.5588], ["O", 0.1308, 0.6529, 0.857], ["O", 0.5445, 0.3124, 0.7784], ["O", 0.6438, 0.0978, 0.4949], ["Be", 0.2122, 0.8724, 0.3264], ["Be", 0.4025, 0.9287, 0.2015], ["O", 0.7658, 0.425, 0.7272], ["Be", 0.116, 0.6828, 0.1421], ["Be", 0.5083, 0.6912, 0.5473], ["O", 0.0984, 0.0398, 0.6344], ["O", 0.142, 0.8063, 0.4332], ["O", 0.8385, 0.9323, 0.9918], ["O", 0.9183, 0.2236, 0.6442], ["Be", 0.0455, 0.281, 0.4124], ["O", 0.1284, 0.7317, 0.6395], ["O", 0.578, 0.4478, 0.3367], ["Be", 0.7399, 0.7728, 0.7063], ["Be", 0.41, 0.4953, 0.654], ["O", 0.3663, 0.7409, 0.5307], ["O", 0.7158, 0.6651, 0.2703], ["O", 0.7078, 0.1559, 0.7453], ["O", 0.5485, 0.5303, 0.921], ["Be", 0.8504, 0.1185, 0.7117], ["Be", 0.1119, 0.7764, 0.7835], ["Zr", 0.1424, 0.0313, 0.828], ["O", 0.9423, 0.4959, 0.8724], ["O", 0.3457, 0.842, 0.3009], ["O", 0.3512, 0.5686, 0.7592], ["O", 0.4472, 0.2333, 0.3875], ["Be", 0.5544, 0.168, 0.804], ["O", 0.1592, 0.7872, 0.0573], ["O", 0.3471, 0.9408, 0.0665], ["Be", 0.2385, 0.5032, 0.3085], ["O", 0.1376, 0.9548, 0.2379], ["Be", 0.9947, 0.8988, 0.251], ["O", 0.4194, 0.3532, 0.9959], ["O", 0.1879, 0.2652, 0.0717], ["Be", 0.022, 0.5057, 0.4495], ["O", 0.7015, 0.9166, 0.338], ["O", 0.9766, 0.5383, 0.6029], ["O", 0.1142, 0.0314, 0.0182], ["Zr", 0.6357, 0.9976, 0.6414], ["O", 0.7619, 0.2192, 0.3187], ["Be", 0.9545, 0.1821, 0.9271], ["O", 0.992, 0.862, 0.7796], ["O", 0.116, 0.2909, 0.5517], ["Be", 0.2271, 0.7484, 0.5359], ["O", 0.2848, 0.1377, 0.8621], ["O", 0.9909, 0.1366, 0.4274], ["Be", 0.0411, 0.1654, 0.5697], ["O", 0.158, 0.4701, 0.6979], ["O", 0.696, 0.6661, 0.792], ["O", 0.9417, 0.3893, 0.4163], ["O", 0.7451, 0.5562, 0.5096], ["O", 0.5381, 0.6933, 0.4011], ["O", 0.7404, 0.9029, 0.786], ["O", 0.6109, 0.8411, 0.1143], ["O", 0.3404, 0.4077, 0.2459], ["Be", 0.1499, 0.3336, 0.9562], ["Be", 0.191, 0.9208, 0.0867], ["O", 0.9221, 0.8693, 0.4069], ["Be", 0.4774, 0.3501, 0.2913], ["Be", 0.5714, 0.5869, 0.297], ["O", 0.2235, 0.8633, 0.8373], ["Be", 0.0627, 0.5512, 0.9448], ["O", 0.3591, 0.3846, 0.582], ["O", 0.9071, 0.1808, 0.0626], ["Zr", 0.7124, 0.2582, 0.1294], ["O", 0.8449, 0.7493, 0.5994], ["O", 0.6455, 0.3436, 0.5615], ["Zr", 0.4858, 0.2458, 0.5602], ["Zr", 0.3732, 0.1699, 0.0195], ["Be", 0.4535, 0.1473, 0.2672], ["O", 0.8001, 0.4243, 0.2054], ["O", 0.9164, 0.0147, 0.2203], ["Be", 0.5397, 0.3796, 0.9133], ["O", 0.7031, 0.063, 0.1227], ["O", 0.517, 0.6086, 0.1614]]}, "structure_after_r2scan": {"lattice_angstrom": [[10.667, 0.081, 0.073], [0.081, 10.796, -0.134], [0.073, -0.134, 11.036]], "sites_fractional": [["Zr", 0.8806, 0.5893, 0.1913], ["O", 0.0472, 0.2753, 0.872], ["O", 0.315, 0.157, 0.1974], ["O", 0.173, 0.5022, 0.4395], ["O", 0.5348, 0.5728, 0.6321], ["O", 0.5348, 0.2516, 0.1803], ["O", 0.611, 0.8079, 0.5931], ["Be", 0.6672, 0.4922, 0.6129], ["O", 0.0232, 0.5796, 0.0787], ["Zr", 0.9958, 0.8883, 0.5894], ["O", 0.6908, 0.357, 0.976], ["O", 0.7606, 0.633, 0.055], ["O", 0.1206, 0.274, 0.2877], ["O", 0.3575, 0.695, 0.9703], ["Be", 0.6288, 0.9554, 0.2159], ["O", 0.8394, 0.0099, 0.5987], ["Be", 0.8823, 0.9365, 0.8526], ["Be", 0.2142, 0.7457, 0.9374], ["Zr", 0.0763, 0.1345, 0.1736], ["Zr", 0.3682, 0.5296, 0.081], ["O", 0.2261, 0.5998, 0.203], ["Be", 0.2219, 0.5317, 0.8143], ["Zr", 0.7297, 0.7617, 0.4302], ["Be", 0.4011, 0.8355, 0.9804], ["Be", 0.6416, 0.6947, 0.1366], ["Zr", 0.4982, 0.666, 0.8168], ["Be", 0.8715, 0.6141, 0.5471], ["Zr", 0.7551, 0.5251, 0.9005], ["O", 0.9277, 0.0788, 0.8334], ["Be", 0.0979, 0.5884, 0.6454], ["Be", 0.6801, 0.308, 0.7145], ["Be", 0.8476, 0.0321, 0.0933], ["Zr", 0.6512, 0.9443, 0.9676], ["O", 0.197, 0.4676, 0.9412], ["Zr", 0.9798, 0.3828, 0.7197], ["Zr", 0.7541, 0.3877, 0.394], ["Be", 0.2466, 0.2924, 0.2124], ["O", 0.5007, 0.0149, 0.2481], ["O", 0.4842, 0.1019, 0.6831], ["O", 0.545, 0.1077, 0.9314], ["Be", 0.412, 0.7665, 0.3979], ["O", 0.5068, 0.8462, 0.8831], ["Be", 0.0043, 0.7563, 0.3721], ["O", 0.003, 0.7558, 0.23], ["Zr", 0.8185, 0.0569, 0.4025], ["O", 0.9393, 0.6287, 0.4009], ["Be", 0.2144, 0.3984, 0.5538], ["O", 0.1287, 0.6548, 0.8571], ["O", 0.5441, 0.3174, 0.7822], ["O", 0.642, 0.0958, 0.4965], ["Be", 0.211, 0.8739, 0.3275], ["Be", 0.404, 0.9255, 0.2044], ["O", 0.7656, 0.4273, 0.7268], ["Be", 0.115, 0.6831, 0.1422], ["Be", 0.5066, 0.694, 0.5482], ["O", 0.1019, 0.0385, 0.6371], ["O", 0.1375, 0.8128, 0.4339], ["O", 0.8413, 0.9297, 0.9894], ["O", 0.926, 0.2244, 0.651], ["Be", 0.047, 0.2757, 0.4133], ["O", 0.1283, 0.7282, 0.6374], ["O", 0.5784, 0.4469, 0.3337], ["Be", 0.742, 0.7728, 0.7111], ["Be", 0.4113, 0.4954, 0.654], ["O", 0.3634, 0.7449, 0.5299], ["O", 0.7148, 0.6628, 0.271], ["O", 0.7078, 0.1616, 0.7422], ["O", 0.5486, 0.5317, 0.9213], ["Be", 0.8519, 0.1213, 0.7131], ["Be", 0.1123, 0.7745, 0.7805], ["Zr", 0.1445, 0.0309, 0.8275], ["O", 0.9417, 0.4999, 0.872], ["O", 0.3471, 0.8411, 0.3032], ["O", 0.3505, 0.5673, 0.7602], ["O", 0.4464, 0.2339, 0.3838], ["Be", 0.5561, 0.1726, 0.8025], ["O", 0.1544, 0.7888, 0.058], ["O", 0.3515, 0.9361, 0.0711], ["Be", 0.2384, 0.5066, 0.3097], ["O", 0.1446, 0.9545, 0.2321], ["Be", 0.0086, 0.8967, 0.217], ["O", 0.4209, 0.3556, 0.999], ["O", 0.185, 0.2724, 0.0723], ["Be", 0.021, 0.5052, 0.4488], ["O", 0.7007, 0.9127, 0.3353], ["O", 0.9759, 0.5349, 0.5986], ["O", 0.1211, 0.0313, 0.0176], ["Zr", 0.6372, 0.9983, 0.6437], ["O", 0.7613, 0.2146, 0.3183], ["Be", 0.9513, 0.1844, 0.9276], ["O", 0.9919, 0.8629, 0.7782], ["O", 0.1232, 0.2864, 0.5437], ["Be", 0.2231, 0.7511, 0.5326], ["O", 0.2857, 0.1385, 0.865], ["O", 0.9894, 0.1335, 0.4336], ["Be", 0.0461, 0.1639, 0.5704], ["O", 0.1579, 0.4693, 0.6964], ["O", 0.6962, 0.6693, 0.7961], ["O", 0.9421, 0.3872, 0.4159], ["O", 0.7441, 0.5553, 0.5092], ["O", 0.5368, 0.6907, 0.4031], ["O", 0.7387, 0.9061, 0.7874], ["O", 0.6115, 0.838, 0.114], ["O", 0.3383, 0.4083, 0.2457], ["Be", 0.1471, 0.3361, 0.9571], ["Be", 0.1984, 0.921, 0.0854], ["O", 0.9095, 0.8671, 0.4206], ["Be", 0.4758, 0.35, 0.2905], ["Be", 0.5717, 0.5864, 0.2965], ["O", 0.2238, 0.861, 0.8374], ["Be", 0.0615, 0.5547, 0.9433], ["O", 0.3632, 0.3856, 0.5796], ["O", 0.9062, 0.1777, 0.0627], ["Zr", 0.7139, 0.2584, 0.1297], ["O", 0.8437, 0.7477, 0.6044], ["O", 0.6453, 0.3445, 0.5616], ["Zr", 0.4884, 0.2405, 0.5532], ["Zr", 0.3746, 0.1733, 0.0191], ["Be", 0.4519, 0.1478, 0.2633], ["O", 0.8037, 0.42, 0.2076], ["O", 0.9201, 0.0097, 0.216], ["Be", 0.5416, 0.3805, 0.9156], ["O", 0.7021, 0.0604, 0.123], ["O", 0.5159, 0.6075, 0.1633]]}, "run_times": ["r²SCAN and HSE06 on the channel's crystal in our DFT code (4 atoms): 11 s on 16 vCPUs (Intel Xeon).", "melt, quench and vibrations of the glass with PET-MAD, 6 runs (124 atoms): 2,640 to 2,899 s each on 4 vCPUs (AMD EPYC).", "r²SCAN relaxation of the glass in our DFT code, 6 runs (124 atoms): 126 to 358 s each on 16 vCPUs (AMD EPYC, Intel Xeon).", "levels of the glass in our DFT code, once with HSE06 and twice with dielectric-dependent PBE0, 6 runs (124 atoms): 159 to 272 s each on 16 vCPUs (AMD EPYC, Intel Xeon).", "melt and quench of the insulator on the channel with PET-MAD, 10 runs (308 atoms): 1,597 to 2,443 s each on 16 vCPUs (AMD EPYC).", "r²SCAN relaxation of the stack in our DFT code, 10 runs (398 atoms): 273 to 1,484 s each on 16 vCPUs (AMD EPYC, Intel Xeon)."]}